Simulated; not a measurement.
{"formula": "AgInS2", "space_group": "R-3m", "property": "elastic stiffness", "method": {"name": "r²SCAN, from the stresses under strains of about 1% with the atoms relaxed, at 0 K", "program": "dft", "known_error": "In our tests of r²SCAN on semiconductors and insulators without moments, the bulk modulus was typically 6% from the measured one (167 crystals), and the shear modulus 4%, mostly too high (57)."}, "notes": ["The constants are the independent ones, in Voigt's notation, with x along a and y in the plane of a and b.", "The first three moduli are a polycrystal's, as Hill's means of Reuss's and Voigt's bounds, and they give the sound speeds and the Debye temperature. The hydrostatic bulk modulus is a single crystal's, in the limit of zero pressure. The minimum conductivity is Cahill's estimate of what vibrations alone would carry in the same solid fully disordered, at high temperature, and isn't the crystal's.", "An elastically stable crystal can still have unstable vibrations.", "The remaining notes are on the crystal's structure and ground state.", "The measured crystal that matches it was made under high pressure, and may be only metastable at normal pressure.", "A real form can lie above another if it is made at high pressure or temperature. DFT can also misrank two forms, as r²SCAN puts rutile above anatase, and hcp Co above bcc.", "r²SCAN puts Cu's and Ag's filled d levels too high, so such a compound's gap is typically 0.6 to 1.1 eV too narrow, and can close."], "caution": "Some of these results are doubtful; see the notes after them.", "structure": {"cell": {"a": 3.787, "c": 19.266}, "sites": [["Ag", "3a", 0, 0, 0], ["In", "3b", 0, 0, 0.5], ["S", "6c", 0, 0, 0.2442]], "relaxed_in": "r²SCAN", "starting_structure": "a calculated one from the Materials Project"}, "values": {"bulk_modulus_GPa": 76.4, "shear_modulus_GPa": 20.9, "young_modulus_GPa": 57.5, "poisson_ratio": 0.37, "elastically_stable": true, "elastic_constants_GPa": {"C11": 129, "C12": 56.2, "C13": 53.7, "C33": 106, "C44": 10.0, "C14": 2.9}, "density_g_per_cm3": 5.97, "hydrostatic_bulk_modulus_GPa": 76.0, "bulk_modulus_bounds_GPa": [76.0, 76.9], "shear_modulus_bounds_GPa": [17.1, 24.7], "universal_anisotropy_index": 2.2, "bulk_over_shear_modulus": 3.66, "young_moduli_along_x_y_z_GPa": [92.6, 92.6, 74.6], "linear_compressibilities_along_x_y_z_per_TPa": [3.75, 3.75, 5.65], "longitudinal_sound_speed_km_per_s": 4.18, "transverse_sound_speed_km_per_s": 1.87, "mean_sound_speed_km_per_s": 2.11, "debye_temperature_K": 232, "minimum_lattice_thermal_conductivity_W_per_m_K": 0.6}, "measured": ["Measured on AgInS2 (chalcopyrite, I-42d): Debye temperature 201 K.", "Measured on AgInS2 (chalcopyrite, I-42d): bulk modulus 54.1 GPa.", "Measured on AgInS2 (chalcopyrite, I-42d): density 4.97 g/cm³.", "Measured on AgInS2 (chalcopyrite, I-42d): density 5 g/cm³ (low-temperature form).", "Measured on AgInS2 (chalcopyrite, I-42d): density 5 g/cm³ (X-ray)."], "ground_state": {"method": "r²SCAN", "program": "dft", "energy_above_hull_meV_per_atom": 44, "magnetic_order": "none"}, "notes_on_the_results": {"notes": ["The crystal is so anisotropic that its polycrystal's shear modulus, and what follows from that, is only a rough guide.", "The remaining notes are on the crystal's structure and ground state.", "The crystal lies 44 meV per atom above another structure of this formula, a measured one (COD 1509402) in space group I-42d."]}, "run_times": {"this_property": ["r²SCAN relaxation in a fixed cell for the elastic constants, 5 runs (4 atoms, 20×20×20 k-mesh): from 9 s (1 step) to 95 s (5 steps) on 16 vCPUs (AMD EPYC), summing to 4.7 min.", "r²SCAN single point for the elastic constants (4 atoms, 20×20×20 k-mesh): 6 s on 16 vCPUs (AMD EPYC).", "Together these used 77 vCPU-minutes."]}}